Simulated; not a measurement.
{"property": "core-level binding energies and their shifts (XPS)", "surface": "bare Si(100), with buckled dimers (p(2×2))", "species": "NH3 (ammonia), adsorbed whole. Its N is bonded to 1 Si of the surface.", "structure_from": "r²SCAN+rVV10 in our DFT code relaxed it, after a search with a learned potential. It's the lowest structure found in which the adsorbate stays whole, and its reactions, which may lead lower, weren't searched for. In that functional it lies at -1.64 eV from the clean slab and the free adsorbate.", "series": ["Core levels after adsorption of the hydrides of C, N, O and F on bare Si(100), with buckled dimers (p(2×2)), changing the element", "Core levels after adsorption of the hydrides of group 15 on bare Si(100), with buckled dimers (p(2×2)), changing the element", "Core levels after adsorption of ammonia and the methylamines on bare Si(100), with buckled dimers (p(2×2)), changing the number of methyl groups", "Core levels after adsorption of ammonia and the primary amines, RNH2, on bare Si(100), with buckled dimers (p(2×2)), changing the group R", "Core levels after adsorption of NHx on bare Si(100), with buckled dimers (p(2×2)), changing the number of H", "Core levels after adsorption of NH3 on the bare (100) faces of group IV, changing the crystal", "Core levels after adsorption of NH3 on Si(100), changing how the surface is ended"], "slab": "The slab was cut from the bulk crystal, with 7 atomic layers and an H-capped back. The lowest 2 layers and their H are held. Here its cell has 56 Si, 19 H and N in all, on 1.18 nm², which makes 0.85 of the added species per nm². The p(2×2) buckling stands in for the real face's closely related c(4×2).", "definition": "A binding energy is the energy that takes one electron out of that atom's core shell, with the other electrons relaxed and the nuclei held, as in the main line of an X-ray photoelectron spectrum (XPS). It counts from the clean face's vacuum level, with the substrate's own lines held where they are on the clean face, as spectra are aligned in practice. A measured spectrum counts from the sample's Fermi level, and so lies several eV lower, so it's the distances between the lines here, the substrate's included, that compare with one. A shift is this line less the other, so that a positive one is a higher binding energy. Its initial-state part is the change in the depth of the shell's Kohn–Sham level without a hole, and its final-state part is the rest, which is negative where the hole is better screened. Satellites, multiplets and vibrations are left out.", "method": "Plane-wave PAW DFT in VASP 6.6.1, in r²SCAN, HSE06 and PBEsol, all on that one structure, with a cutoff of 450 eV, real-space projectors, Gaussian smearing of 0.05 eV, a shifted 2×2 mesh, and the Coulomb kernel cut off across the vacuum. The PAW files are Si_GW, H and N_GW. Each energy is the difference of two self-consistent total energies, with and without the hole (ΔSCF). The hole is spherical and has no spin, and the rest of the core is frozen. The runs have no spin. The electron leaves the slab. Our own classical correction turns the thin slab, with a hole in every cell, into a thick solid with one hole. It treats the hole as a charge in a layered dielectric (after Komsa and Pasquarello, Phys. Rev. Lett. 110, 095505, 2013), whose permittivity is the slab's own answer to a field in r²SCAN. With a hole the bands' fillings are held, with few or no empty bands, so VASP's warnings of too few bands and of their order are expected. The energy is minimised until a step gains under 3 meV, or for at most 16 steps (twice, if those still gain over 30), in PBEsol from the ground state's orbitals, and then in each other functional from the last one's. That aims at the state which grows out of the ground state, though where the hole pulls an empty level down, electrons can drift into it. HSE06 took one point of that mesh, plus r²SCAN's change from there to the whole mesh. Charges are Bader's, from critic2, and count the hole's own. They're only a rough guide to a shift, since a hole makes its atom's basin swell, and the border between two atoms of one element moves easily. So a species' gain of Bader electrons overstates what the hole draws from the slab, most of all where its atom is bonded to the surface. A bond here is a distance within about 0.4 Å of the sum of two covalent radii.", "scale": "The calculation gives only differences, so each functional is made to match one measured line of each element, which no shift depends on: N 1s at 405.52 eV in NH3 gas (as given by Jana and Herbert, 2023); Si 2p3/2 at 107.1 eV in SiH4 gas (our estimate from the 107.3 eV that Ozaki et al., 2016 give for Si 2p, which we take for the doublet's centre).", "known_errors": "Our lab check was on bare and ended faces of Si, Ge, diamond and SiC, small organic molecules on Si and Ge, and bare III–V faces. r²SCAN missed 31 measured shifts between two lines of one element in one sample by 0.12 eV on average, or 25% of their mean size (HSE06 by 0.12 eV and PBEsol by 0.14 eV), and by 0.6 at most, and had the right sign in 24 of the 25 of 0.2 eV or more. It missed 6 distances between lines of unlike elements by 0.17 eV on average, or 0.06% (HSE06 by 0.16 eV and PBEsol by 0.24 eV), and by 0.3 at most. In a change of those from one species or surface to another it missed by 0.23 eV, or 25% of the changes' mean size. That met our own marks. On the molecules by which we chose the PAW files, r²SCAN's shifts differed on average from those of all-electron PySCF, whose whole core relaxes, by 0.04 eV for N (1%; 8 molecules; 0.02 eV in the final-state part alone) and 0.18 eV for Si (7%; 6 molecules; 0.11 eV in the final-state part alone). In tests on a few insulators and semiconductors, a line moved by 0.03 eV on average and 0.16 at most with the holes twice as far apart, at the same coverage (21 holes, in PBEsol); by 0.03 eV on average and 0.10 at most with a thicker slab (9 holes, in PBEsol); by 0.01 eV on average and 0.08 at most with a finer k-mesh (15 holes, in PBEsol); by 0.03 eV on average and 0.13 at most with a cutoff of 600 eV and exact projectors (9 holes, in r²SCAN). No shift of a surface species from a free molecule was checked against measurements, and such a one also has the error of the face's vacuum level. The lines are for this coverage, and include the field of the species in the other cells. In three PBEsol tests outside metals, a quarter of the coverage moved a line by 0.14 to 0.37 eV, or 14 to 27% of the species' change to the vacuum level. A line also depends on its structure: bonds 0.02 Å shorter moved one molecule's Hf 4f by 0.22 eV.", "substrate": {"about": "Its own lines are of a hole on one atom near the clean slab's middle, which is only 4 Å under its outermost atoms, moved by their initial-state shifts to the mean of that element's atoms there.", "binding_energy_eV": {"Si 2p3/2": {"r²SCAN": 104.24, "HSE06": 104.29, "PBEsol": 104.34}}, "standard_deviation_of_those_atoms'_levels_in_r²SCAN_eV": {"Si": 0.17}, "electronic_permittivity_in_the_slab's_middle_in_r²SCAN": 13.0, "change_of_the_vacuum_level_from_the_clean_face's_in_r²SCAN_eV": -0.85}, "lines": [{"line": "N 1s", "atom": "N1", "which_is": "N in NH3, bonded to 3 H, and to Si of the surface", "atoms_like_it_with_itself": 1, "bond_lengths_ang": {"H": [1.02, 1.02, 1.02], "surface Si": [1.95]}, "height_over_the_clean_face's_outermost_heavy_atom_ang": 1.2, "binding_energy_eV": {"r²SCAN": 406.9, "HSE06": 406.89, "PBEsol": 406.69}, "shifts": [{"from": "free NH3's N bonded to 3 H", "eV": {"r²SCAN": 1.38, "HSE06": 1.37, "PBEsol": 1.17}, "initial-state_part_in_r²SCAN_eV": 4.31, "final-state_part_in_r²SCAN_eV": -2.93}], "in_r²SCAN": {"bader_charge_without_and_with_the_hole_e": [-1.39, -1.36], "species'_gain_of_bader_electrons_with_the_hole": 0.29, "correction_for_the_hole's_images_already_included_eV": 2.48}}, {"line": "Si 2p3/2", "atom": "Si2", "which_is": "surface Si bonded to 3 Si, and to N of the species", "atoms_like_it_with_itself": 1, "bond_lengths_ang": {"Si": [2.35, 2.35, 2.41], "species N": [1.95]}, "height_over_the_clean_face's_outermost_heavy_atom_ang": -0.5, "binding_energy_eV": {"r²SCAN": 105.07, "HSE06": 105.13, "PBEsol": 105.11}, "shifts": [{"from": "the substrate's own line", "eV": {"r²SCAN": 0.83, "HSE06": 0.84, "PBEsol": 0.77}, "initial-state_part_in_r²SCAN_eV": 0.65, "final-state_part_in_r²SCAN_eV": 0.18}], "in_r²SCAN": {"bader_charge_without_and_with_the_hole_e": [0.14, -0.6], "correction_for_the_hole's_images_already_included_eV": 2.26}}], "agreement_of_the_functionals": {"shifts_whose_sign_they_agree_on": 2, "shifts_whose_sign_they_disagree_on": 0, "their_mean_span": "0.14 eV, or 13% of the shifts' mean size"}, "clean_face's_top_atoms'_binding_energies_in_r²SCAN_eV": ["Si bonded to 3 Si, 0.0 Å deep: 103.74", "Si bonded to 4 Si, 1.5 Å deep: 104.27", "Si bonded to 3 Si, 0.7 Å deep: 104.46"], "structure": {"about": "In Å, with z along the outward normal. The atoms with lines are numbered, and the rest of the species and the slab's nearest atoms follow.", "cell_ang": [[10.872, 0.0, 0.0], [0.0, 10.872, 0.0], [0.0, 0.0, 22.0]], "atoms": ["N1 0.00 0.00 0.00", "Si2 0.63 -0.63 -1.74", "H 0.77 0.40 0.53", "H -0.72 0.72 -0.10", "H -0.40 -0.77 0.53", "Si 1.54 1.28 -2.76", "Si -1.28 -1.54 -2.76", "Si 2.29 -2.29 -1.21", "Si 0.04 -2.76 -4.26", "Si 2.76 -0.04 -4.26", "Si 3.18 2.21 -1.29", "Si -2.21 -3.18 -1.29", "Si 1.41 -3.94 -2.70", "Si 3.94 -1.41 -2.70", "Si -3.11 3.11 -1.26"]}, "run_times": ["the ground state of a slab in VASP, in PBEsol and then r²SCAN, with its answer to a field (76 atoms): 471 s on 16 vCPUs (AMD EPYC).", "the ground state of a slab in VASP, in PBEsol and then r²SCAN and then HSE06 (76 atoms): 523 s on 16 vCPUs (AMD EPYC).", "a core hole of a slab in VASP, in PBEsol and then r²SCAN, 2 runs (76 atoms): 206 to 223 s each on 16 vCPUs (AMD EPYC).", "a core hole of a slab in VASP, in PBEsol and then r²SCAN and then HSE06, 2 runs (76 atoms): 343 to 365 s each on 16 vCPUs (AMD EPYC)."]}